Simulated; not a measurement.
{"formula": "CrRu5Al4", "space_group": "P4/mmm", "property": "magnetocrystalline anisotropy and orbital moments", "method": {"name": "r²SCAN with spin–orbit coupling, in the projected form, by second variation, summed by tetrahedra", "program": "dft", "known_error": "On 20 ferromagnetic metals in our tests, given their measured structures and orders, it had the measured easy direction for 16 and the anisotropy constant within a factor of two for 10, but another order can reverse its sign. r²SCAN has no unique form for spins that can tilt. On 60 random magnets with small cells, in the DFT code but with smearing, older PAW data and coarser k-meshes, the spin–orbit part in its multicollinear form, which we trust less, differed from the projected form's by a median of 21%, and had the other sign for 6. In the projected form, second variation came within 10% of self-consistent runs for 56 of the 58 of those that had both."}, "notes": ["The anisotropy is for 0 K, and includes the dipolar energy. We haven't tested the orbital moments against measurements.", "An element's sites are numbered as they come in the structure.", "The remaining notes are on the crystal's structure and ground state.", "r²SCAN puts the magnetic metals Cr, Fe and Co too low in energy beside many of their compounds, so one that has been made can seem unstable, most of all where that element is among its competing phases.", "r²SCAN can give a metal moments that are too large, or that the real one lacks, and can choose the wrong order."], "values": {"anisotropy_constant_MJ_per_m3": 0.92, "anisotropy_energy_meV_per_magnetic_atom": 0.76, "easy_axis": "c", "direction_is_clear_of_the_k_point_error": true, "orbital_moments_μB": {"spins along c": {"Cr": 0.021, "Ru2": 0.037, "Ru3": 0.005}, "spins along a": {"Cr": 0.003, "Ru2": 0.026, "Ru3": 0.004}}}, "structure": {"cell": {"a": 2.97, "c": 14.965}, "sites": [["Cr", "1a", 0, 0, 0], ["Ru", "1d", 0.5, 0.5, 0.5], ["Ru", "2h", 0.5, 0.5, 0.0985], ["Ru", "2h", 0.5, 0.5, 0.299], ["Al", "2g", 0, 0, 0.202], ["Al", "2g", 0, 0, 0.4005]], "relaxed_in": "r²SCAN", "starting_structure": "a calculated one from the Alexandria database"}, "ground_state": {"method": "r²SCAN", "program": "dft", "energy_above_hull_meV_per_atom": 9, "magnetic_order": "antiferromagnetic"}, "notes_on_the_results": {"notes": ["In the calculated order, spins are parallel out to 14.85 Å, and opposed in all of the Cr–Cr pairs at 14.97 Å and in none at 15.14 Å. The real crystal's pattern can be another.", "Spin–orbit coupling is added to the collinear state by second variation. In r²SCAN the spin moments within atomic spheres are Cr ±1.90, Ru2 ±0.25, Ru3 ±0.05 μB.", "The easy axis is c. Spins at right angles to it, along a, cost 0.76 meV per magnetic atom more, so K = 0.92 MJ/m³, to within about 0.05 from the k-points and how they are summed.", "In meV per magnetic atom, the energy along a less that along c is made of +0.72 from spin–orbit coupling in second variation with smearing, +0.08 from removing the smearing and −0.04 from the dipolar fields between the atoms (without a sample's shape). Half the change in each element's spin–orbit energy is Cr −0.18, Ru +0.86, Al +0.00. That splits what two elements cause together equally between them, and would add up to the first part if second order were exact.", "Orbital moments are means over a site's atoms, projected on orthogonalised (Löwdin) atomic orbitals, in second variation, and positive where parallel to the atom's spin.", "The dipolar part is summed over the spin density of the run without spin–orbit coupling. It leaves out each atom's field on itself, taking an atom to be all the points that lie nearest to it.", "In its projected form, r²SCAN sees the spin density only along the direction that is being tested, so a tilt of the spins away from that direction has no exchange field.", "The finest k-mesh has 1,296 points. The directions' energies are summed on it by tetrahedra, which have no smearing but converge more slowly with the k-mesh. The density, the spin and orbital moments and the elements' shares have a Gaussian smearing of 0.1 eV. The PAW data and the cutoff, of 528 eV, are the defaults of the DFT code."]}, "run_times": {"this_property": ["r²SCAN single point (20 atoms, 162 k-points, spin-polarised): 75 s on 8 vCPUs (Intel Xeon).", "NumPy and SciPy, dipolar sum over the spin density: 13 s on 8 vCPUs (Intel Xeon).", "r²SCAN single point with force-theorem magnetic anisotropy, continued from the converged state, 2 runs (20 atoms, 162 k-points, spin-polarised): 79 s and 5.5 min (1,296-point k-mesh for the non-self-consistent bands) on 8 vCPUs (Intel Xeon).", "Together these used 67 vCPU-minutes."]}}